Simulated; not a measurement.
{"material": "CuPd(110) on Ta₃N₅(011) (pseudobrookite structure)", "family": "metal films on covalent crystals", "design": {"metal": "CuPd(110)", "substrate": "Ta3N5(011)"}, "interface": "CuPd(110) on Ta₃N₅(011) (pseudobrookite structure)", "metal_structure": "caesium chloride", "model": "A clean film on a clean face, at 0 K. It is strained to a common cell with at least six of its atoms to a layer, and never to a smaller one or a multiple of that, even where the two lattices match, so it usually meets the face at many different sites. The work of adhesion is the work to part them, or twice the metal's surface energy if that is less. The contact angle follows from it by the Young–Dupré equation.", "method": "r²SCAN+rVV10 with PAW at 450 eV, in the DFT code. The learned potential PET-MAD searched for the face's reconstruction and the film's placing, and DFT relaxed the lowest that it found, with the ceramic's lower half held and the film's outer layers rigid. There is no dipole correction. Each material's crystal and surface energy, and an insulator's band edges, were calculated once beforehand, and aren't among this design's timed runs.", "check_against_measurements": {"summary": "This method failed its check. The work of adhesion was compared with published wetting, mostly read at second hand. Nearly all is of liquid drops, whose works were divided by 0.78, the median ratio of the liquids' measured tensions to the calculated surface energies. On 27 pairs, changes were 0.65 J/m² off, where 0.45 was allowed and predicting none gives 0.61, and the values were 0.7 J/m² too high on average, perhaps because the measured faces were oxidised. Changes of metal on one crystal were 0.44 off, against 0.70, and changes of crystal 0.92, against 0.36. The angle was not scored, and the height and the barrier are unchecked. Only six of the listed crystals were compared, and no film of Sb, Bi or a compound.", "properties": {}}, "warnings": ["A barrier below about 1 eV may be no barrier at all, since r²SCAN's Fermi level stops near its own conduction edge, which lies up to 0.8 eV below HSE06's.", "The film is perfectly ordered, and none of its elements is let gather at a face. Its contact angle is only formal."], "work_of_adhesion_J_per_m2": 1.76, "work_to_part_J_per_m2": 1.76, "work_to_part_before_sides_relax_J_per_m2": 2.4, "work_to_part_by_PET_MAD_J_per_m2": 1.29, "given_back_as_sides_relax_J_per_m2": {"film": 0.4, "ceramic": 0.24}, "contact_angle_degrees": 96, "metal_surface_energy_J_per_m2": 1.95, "ceramic_surface_energy_mean_of_both_faces_J_per_m2": 1.81, "first_layer_above_highest_ceramic_atom_angstrom": 1.14, "first_layer_to_nearest_ceramic_atom": {"Cu–N": {"least_angstrom": 1.89, "mean_angstrom": 2.56, "film_atoms": 9, "film_atoms_near_the_least": 4, "near_means_within_angstrom": 0.35}, "Cu–Ta": {"least_angstrom": 2.5, "mean_angstrom": 3.17, "film_atoms": 9, "film_atoms_near_the_least": 1, "near_means_within_angstrom": 0.35}, "Pd–N": {"least_angstrom": 2.14, "mean_angstrom": 2.31, "film_atoms": 9, "film_atoms_near_the_least": 8, "near_means_within_angstrom": 0.35}, "Pd–Ta": {"least_angstrom": 2.49, "mean_angstrom": 2.91, "film_atoms": 9, "film_atoms_near_the_least": 4, "near_means_within_angstrom": 0.35}}, "in_the_top_angstrom_of_a_cell_of_the_bare_face": "2 N and 1 Ta", "area_angstrom2": 112.2, "film_principal_strains": [0.065, -0.0589], "angle_as_laid_between_film_shortest_in_plane_bond_and_face_shortest_repeat_degrees": 17.3, "k_mesh": [3, 2, 1], "electron_barrier_with_HSE06_edges_eV": 0.25, "ceramic_HSE06_gap_on_its_mesh_eV": 2.29, "barrier_range_over_the_middle_atoms_eV": 0.82, "barrier_definition": "The bulk's HSE06 conduction edge, lined up on the electrostatic potential at the slab's middle atoms, less the slab's r²SCAN+rVV10 Fermi level. The range is the span of those atoms' line-ups. That span is between single sites of a thin, relaxed slab, and isn't the mean's error. In 173 test designs the innermost atoms alone moved the mean by at most about 0.25 eV.", "bulk_HSE06_and_r2SCAN_edges_seconds_on_16_CPUs": 50, "crystals": ["Ta₃N₅ is indexed in Cmcm, with a = 3.869 Å, b = 10.242 Å, c = 10.269 Å, as DFT relaxed it. It started from the Crystallography Open Database's entry 1005006, which PET-MAD relaxed first.", "CuPd is indexed in Pm-3m, with a = 2.966 Å, as DFT relaxed it. It started from the Crystallography Open Database's entry 9008813, which PET-MAD relaxed first."], "structure_relaxed_by_PET_MAD": {"cell_angstrom": [[7.737, 0.0, 0.0], [0.0, 14.504, 0.0], [0.0, 0.0, 29.932]], "elements": ["N", "N", "Ta", "Ta", "N", "N", "N", "N", "Ta", "Ta", "N", "N", "Ta", "Ta", "N", "N", "N", "N", "Ta", "Ta", "N", "N", "Ta", "Ta", "N", "N", "N", "N", "Ta", "Ta", "N", "N", "N", "N", "Ta", "Ta", "N", "N", "N", "N", "Ta", "Ta", "N", "N", "Ta", "Ta", "N", "N", "N", "N", "Ta", "Ta", "N", "N", "Ta", "Ta", "N", "N", "N", "N", "Ta", "Ta", "N", "N", "N", "N", "Ta", "Ta", "N", "N", "N", "N", "Ta", "Ta", "N", "N", "Ta", "Ta", "N", "N", "N", "N", "Ta", "Ta", "N", "N", "Ta", "Ta", "N", "N", "N", "N", "Ta", "Ta", "N", "N", "Pd", "Pd", "Pd", "Pd", "Pd", "Pd", "Pd", "Pd", "Pd", "Cu", "Cu", "Cu", "Cu", "Cu", "Cu", "Cu", "Cu", "Cu", "Pd", "Pd", "Pd", "Pd", "Pd", "Pd", "Pd", "Pd", "Pd", "Cu", "Cu", "Cu", "Cu", "Cu", "Cu", "Cu", "Cu", "Cu", "Pd", "Pd", "Pd", "Pd", "Pd", "Pd", "Pd", "Pd", "Pd", "Cu", "Cu", "Cu", "Cu", "Cu", "Cu", "Cu", "Cu", "Cu", "Pd", "Pd", "Pd", "Pd", "Pd", "Pd", "Pd", "Pd", "Pd", "Cu", "Cu", "Cu", "Cu", "Cu", "Cu", "Cu", "Cu", "Cu"], "positions_angstrom": [[3.867, 0.486, 5.5], [7.736, 0.486, 5.5], [1.933, 0.305, 6.056], [5.802, 0.305, 6.056], [7.736, 6.814, 6.424], [3.868, 6.814, 6.424], [1.934, 9.302, 6.699], [5.802, 9.302, 6.699], [7.737, 8.591, 7.091], [3.868, 8.591, 7.091], [1.933, 13.097, 6.981], [5.802, 13.097, 6.981], [1.934, 11.202, 7.47], [5.802, 11.202, 7.47], [7.736, 3.656, 7.608], [3.868, 3.656, 7.608], [7.737, 10.793, 7.864], [3.868, 10.793, 7.864], [1.933, 3.276, 8.118], [5.802, 3.276, 8.118], [1.933, 1.162, 7.839], [5.802, 1.162, 7.839], [7.736, 5.824, 8.02], [3.868, 5.824, 8.02], [1.934, 5.338, 8.497], [5.802, 5.338, 8.497], [7.737, 7.782, 8.84], [3.868, 7.782, 8.84], [1.934, 14.047, 8.973], [5.802, 14.047, 8.973], [1.934, 11.832, 9.39], [5.802, 11.832, 9.39], [7.737, 13.71, 9.492], [3.868, 13.71, 9.492], [7.737, 11.438, 9.862], [3.868, 11.438, 9.862], [1.933, 3.105, 10.029], [5.802, 3.105, 10.029], [7.737, 5.566, 10.435], [3.868, 5.566, 10.435], [1.934, 5.056, 10.703], [5.803, 5.056, 10.703], [0.0, 9.701, 10.712], [3.869, 9.701, 10.712], [0.0, 7.664, 10.85], [3.869, 7.664, 10.85], [1.934, 0.124, 11.139], [5.803, 0.124, 11.139], [1.934, 7.185, 11.331], [5.803, 7.185, 11.331], [0.002, 14.164, 11.656], [3.862, 14.17, 11.659], [0.009, 12.136, 11.801], [3.86, 12.145, 11.796], [1.935, 2.218, 11.823], [5.804, 2.199, 11.813], [7.74, 1.715, 12.13], [3.87, 1.725, 12.128], [1.949, 4.148, 12.452], [5.824, 4.142, 12.456], [7.733, 10.402, 12.634], [3.861, 10.412, 12.634], [7.726, 8.168, 12.955], [3.86, 8.176, 12.934], [1.926, 10.08, 13.144], [5.797, 10.092, 13.119], [1.934, 7.856, 13.398], [5.788, 7.843, 13.403], [7.727, 14.01, 13.73], [3.855, 14.036, 13.737], [1.939, 1.954, 14.048], [5.806, 1.941, 14.042], [7.747, 1.46, 14.49], [3.881, 1.49, 14.508], [1.89, 6.128, 14.344], [5.724, 6.116, 14.387], [1.95, 4.028, 14.428], [5.798, 4.016, 14.398], [7.73, 11.067, 14.715], [3.862, 11.115, 14.657], [7.727, 3.658, 14.905], [3.872, 3.644, 14.926], [1.946, 10.617, 15.156], [5.782, 10.614, 15.131], [1.985, 8.633, 15.419], [5.699, 8.638, 15.383], [7.736, 13.142, 15.478], [3.87, 13.178, 15.48], [1.95, 12.536, 15.941], [5.783, 12.542, 15.919], [7.757, 0.506, 16.162], [3.91, 0.546, 16.198], [1.821, 6.858, 16.164], [5.717, 6.901, 16.184], [7.649, 6.657, 16.626], [3.757, 6.596, 16.844], [10.359, 14.442, 18.035], [4.933, 16.237, 17.733], [11.008, 18.949, 17.021], [8.25, 17.853, 16.961], [5.175, 20.795, 18.598], [10.202, 23.826, 17.726], [7.61, 22.582, 18.224], [5.357, 25.906, 17.828], [7.656, 13.038, 18.292], [5.146, 13.833, 18.323], [7.902, 15.518, 17.991], [5.779, 18.607, 17.488], [10.272, 16.9, 18.233], [7.794, 19.988, 18.178], [5.109, 23.419, 18.206], [10.416, 21.188, 18.525], [7.844, 25.034, 18.029], [10.117, 26.42, 17.871], [3.663, 13.005, 20.235], [6.356, 15.027, 20.199], [4.351, 17.858, 19.903], [8.914, 16.468, 20.289], [6.543, 19.445, 20.348], [3.768, 22.711, 20.283], [8.861, 21.089, 20.355], [6.37, 24.484, 20.161], [8.925, 26.026, 20.212], [3.703, 15.496, 20.167], [6.848, 17.322, 19.208], [3.723, 20.161, 20.445], [9.51, 18.808, 19.493], [6.373, 22.002, 20.37], [3.689, 25.102, 19.722], [8.993, 23.576, 20.146], [6.209, 26.975, 20.272], [8.942, 14.018, 20.221], [10.202, 14.729, 22.334], [5.044, 16.34, 22.334], [10.202, 19.563, 22.334], [7.623, 17.952, 22.334], [5.044, 21.175, 22.334], [10.202, 24.398, 22.334], [7.623, 22.786, 22.334], [5.044, 26.01, 22.334], [7.623, 13.117, 22.334], [5.044, 13.923, 22.334], [7.623, 15.535, 22.334], [5.044, 18.758, 22.334], [10.202, 17.146, 22.334], [7.623, 20.369, 22.334], [5.044, 23.592, 22.334], [10.202, 21.981, 22.334], [7.623, 25.204, 22.334], [10.202, 26.815, 22.334], [3.754, 13.117, 24.432], [6.333, 14.729, 24.432], [3.754, 17.952, 24.432], [8.912, 16.34, 24.432], [6.333, 19.564, 24.432], [3.754, 22.786, 24.432], [8.912, 21.175, 24.432], [6.333, 24.398, 24.432], [8.912, 26.01, 24.432], [3.754, 15.535, 24.432], [6.333, 17.146, 24.432], [3.754, 20.369, 24.432], [8.912, 18.758, 24.432], [6.333, 21.981, 24.432], [3.754, 25.204, 24.432], [8.912, 23.592, 24.432], [6.333, 26.815, 24.432], [8.912, 13.923, 24.432]]}, "structure_relaxed_by_DFT": {"cell_angstrom": [[7.737, 0.0, 0.0], [0.0, 14.504, 0.0], [0.0, 0.0, 29.932]], "elements": ["N", "N", "Ta", "Ta", "N", "N", "N", "N", "Ta", "Ta", "N", "N", "Ta", "Ta", "N", "N", "N", "N", "Ta", "Ta", "N", "N", "Ta", "Ta", "N", "N", "N", "N", "Ta", "Ta", "N", "N", "N", "N", "Ta", "Ta", "N", "N", "N", "N", "Ta", "Ta", "N", "N", "Ta", "Ta", "N", "N", "N", "N", "Ta", "Ta", "N", "N", "Ta", "Ta", "N", "N", "N", "N", "Ta", "Ta", "N", "N", "N", "N", "Ta", "Ta", "N", "N", "N", "N", "Ta", "Ta", "N", "N", "Ta", "Ta", "N", "N", "N", "N", "Ta", "Ta", "N", "N", "Ta", "Ta", "N", "N", "N", "N", "Ta", "Ta", "N", "N", "Pd", "Pd", "Pd", "Pd", "Pd", "Pd", "Pd", "Pd", "Pd", "Cu", "Cu", "Cu", "Cu", "Cu", "Cu", "Cu", "Cu", "Cu", "Pd", "Pd", "Pd", "Pd", "Pd", "Pd", "Pd", "Pd", "Pd", "Cu", "Cu", "Cu", "Cu", "Cu", "Cu", "Cu", "Cu", "Cu", "Pd", "Pd", "Pd", "Pd", "Pd", "Pd", "Pd", "Pd", "Pd", "Cu", "Cu", "Cu", "Cu", "Cu", "Cu", "Cu", "Cu", "Cu", "Pd", "Pd", "Pd", "Pd", "Pd", "Pd", "Pd", "Pd", "Pd", "Cu", "Cu", "Cu", "Cu", "Cu", "Cu", "Cu", "Cu", "Cu"], "positions_angstrom": [[3.867, 0.486, 5.5], [7.736, 0.486, 5.5], [1.933, 0.305, 6.056], [5.802, 0.305, 6.056], [7.736, 6.814, 6.424], [3.868, 6.814, 6.424], [1.934, 9.302, 6.699], [5.802, 9.302, 6.699], [7.737, 8.591, 7.091], [3.868, 8.591, 7.091], [1.933, 13.097, 6.981], [5.802, 13.097, 6.981], [1.934, 11.202, 7.47], [5.802, 11.202, 7.47], [7.736, 3.656, 7.608], [3.868, 3.656, 7.608], [7.737, 10.793, 7.864], [3.868, 10.793, 7.864], [1.933, 3.276, 8.118], [5.802, 3.276, 8.118], [1.933, 1.162, 7.839], [5.802, 1.162, 7.839], [7.736, 5.824, 8.02], [3.868, 5.824, 8.02], [1.934, 5.338, 8.497], [5.802, 5.338, 8.497], [7.737, 7.782, 8.84], [3.868, 7.782, 8.84], [1.934, 14.047, 8.973], [5.802, 14.047, 8.973], [1.934, 11.832, 9.39], [5.802, 11.832, 9.39], [7.737, 13.71, 9.492], [3.868, 13.71, 9.492], [7.737, 11.438, 9.862], [3.868, 11.438, 9.862], [1.933, 3.105, 10.029], [5.802, 3.105, 10.029], [7.737, 5.566, 10.435], [3.868, 5.566, 10.435], [1.934, 5.056, 10.703], [5.803, 5.056, 10.703], [0.0, 9.701, 10.712], [3.869, 9.701, 10.712], [0.0, 7.664, 10.85], [3.869, 7.664, 10.85], [1.934, 0.124, 11.139], [5.803, 0.124, 11.139], [1.934, 7.185, 11.331], [5.803, 7.185, 11.331], [0.005, 14.157, 11.666], [3.861, 14.158, 11.672], [-0.003, 12.129, 11.791], [3.866, 12.136, 11.787], [1.937, 2.227, 11.821], [5.807, 2.196, 11.804], [7.742, 1.717, 12.121], [3.871, 1.717, 12.126], [1.952, 4.154, 12.436], [5.808, 4.149, 12.434], [7.735, 10.392, 12.64], [3.861, 10.401, 12.639], [7.725, 8.166, 12.944], [3.863, 8.166, 12.929], [1.927, 10.048, 13.147], [5.798, 10.042, 13.138], [1.93, 7.843, 13.394], [5.787, 7.83, 13.387], [7.736, 14.025, 13.704], [3.856, 14.029, 13.72], [1.944, 1.94, 14.02], [5.811, 1.929, 14.003], [7.753, 1.469, 14.486], [3.886, 1.48, 14.48], [1.848, 6.104, 14.312], [5.726, 6.1, 14.372], [1.947, 4.039, 14.419], [5.793, 4.026, 14.365], [7.734, 11.026, 14.713], [3.864, 11.072, 14.649], [7.723, 3.634, 14.851], [3.879, 3.629, 14.899], [1.958, 10.59, 15.172], [5.782, 10.596, 15.15], [1.972, 8.6, 15.391], [5.696, 8.626, 15.383], [7.744, 13.137, 15.434], [3.872, 13.192, 15.472], [1.954, 12.532, 15.885], [5.789, 12.567, 15.846], [7.768, 0.478, 16.143], [3.908, 0.541, 16.175], [1.782, 6.826, 16.141], [5.689, 6.888, 16.169], [7.617, 6.613, 16.628], [3.724, 6.628, 16.776], [10.39, 14.429, 17.997], [4.932, 16.245, 17.692], [10.937, 19.002, 16.99], [8.198, 17.924, 16.935], [5.169, 20.903, 18.557], [10.166, 23.855, 17.652], [7.607, 22.619, 18.149], [5.344, 25.946, 17.768], [7.65, 13.09, 18.206], [5.154, 13.86, 18.314], [7.934, 15.556, 17.938], [5.721, 18.638, 17.608], [10.255, 16.891, 18.099], [7.756, 20.03, 18.197], [5.076, 23.474, 18.09], [10.422, 21.238, 18.474], [7.829, 25.079, 18.022], [10.08, 26.432, 17.835], [3.683, 12.975, 20.168], [6.409, 15.013, 20.134], [4.303, 17.84, 19.845], [8.965, 16.48, 20.202], [6.499, 19.451, 20.276], [3.779, 22.728, 20.211], [8.873, 21.097, 20.289], [6.339, 24.484, 20.076], [8.923, 26.04, 20.15], [3.744, 15.465, 20.099], [6.841, 17.299, 19.222], [3.728, 20.159, 20.361], [9.54, 18.817, 19.387], [6.407, 22.014, 20.306], [3.664, 25.094, 19.645], [8.968, 23.587, 20.089], [6.245, 26.963, 20.199], [8.971, 14.025, 20.149], [10.219, 14.722, 22.247], [5.061, 16.333, 22.247], [10.219, 19.556, 22.247], [7.64, 17.945, 22.247], [5.061, 21.168, 22.247], [10.219, 24.391, 22.247], [7.64, 22.78, 22.247], [5.061, 26.002, 22.247], [7.64, 13.11, 22.247], [5.061, 13.916, 22.247], [7.64, 15.528, 22.247], [5.061, 18.751, 22.247], [10.219, 17.139, 22.247], [7.64, 20.362, 22.247], [5.061, 23.585, 22.247], [10.219, 21.974, 22.247], [7.64, 25.197, 22.247], [10.219, 26.808, 22.247], [3.771, 13.11, 24.344], [6.35, 14.722, 24.344], [3.771, 17.945, 24.344], [8.93, 16.333, 24.344], [6.35, 19.556, 24.344], [3.771, 22.78, 24.344], [8.93, 21.168, 24.344], [6.35, 24.391, 24.344], [8.93, 26.003, 24.344], [3.771, 15.528, 24.344], [6.35, 17.139, 24.344], [3.771, 20.362, 24.344], [8.929, 18.751, 24.344], [6.35, 21.974, 24.344], [3.771, 25.197, 24.344], [8.929, 23.585, 24.344], [6.35, 26.808, 24.344], [8.929, 13.916, 24.344]]}, "run_times": ["search of a film's placings with PET-MAD (168 atoms): 433 s on 16 vCPUs (AMD EPYC).", "r²SCAN+rVV10 relaxation of a slab, 5 runs (72 to 168 atoms): 107 to 1,741 s each on 16 vCPUs (Intel Xeon).", "r²SCAN+rVV10 levels of a slab (168 atoms): 186 s on 16 vCPUs (Intel Xeon)."]}